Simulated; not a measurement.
{"property": "capture of carriers at a defect's level", "host": "monoclinic HfO₂", "formula": "HfO2", "space_group": "P2_1/c", "defect": "In on a site of Hf next to La on a site of Hf", "symbol": "In_Hf–La_Hf", "level": "(0/-1)", "series": ["Capture at the levels of In_Hf–La_Hf in monoclinic HfO₂", "Capture at the (0/-1) level of In_Hf in monoclinic HfO₂, alone and with a neighbouring defect", "Capture at the (0/-1) level of La_Hf in monoclinic HfO₂, alone and with a neighbouring defect"], "method": "Every value is calculated by DFT, and not measured, in our plane-wave PAW DFT code. Each is under its method's name: the screened hybrid HSE06; DD-r²SCAN, which is r²SCAN with a share of 1/ε∞ = 0.22 of unscreened exact exchange; the middle-range hybrid HISS; or plain r²SCAN, whose gap is too narrow. The cell has 144 sites, on r²SCAN's lattice, with one mean-value k-point and smooth cutoffs centred on 510 eV (HSE06 and HISS) and 540 eV (DD-r²SCAN and r²SCAN). Each charge's start came from a search of many sites, shapes and spins in r²SCAN and HSE06, on an earlier build. HSE06 relaxed those starts. To find two states that a downhill path joins, one charge's structure is then given the other charge and relaxed. Each method relaxed both states at those spins, and followed each along the line through the minima, with closed shells kept unpolarised. Lower electronic states were searched for at both minima's structures, and not at the other points. The points take a looser SCF tolerance than the default, which moved a test's energy by under 0.2 meV. Where the carrier leaves its orbital on the defect, the difference of the two curves is extended as a straight line. Levels have Kumagai and Oba's correction (Phys. Rev. B 89, 195205), and count from that method's own band edges. The ions beyond the cell are added, as a second vibration that a point charge displaces, to the relaxation energies, Huang–Rhys factors, light, barriers and cross-sections. Cross-sections follow Alkauskas, Yan and Van de Walle (Phys. Rev. B 90, 075202), on each method's anharmonic curves. All take HSE06's electron–phonon coupling with the bands within 26 meV of the edge, uncorrected for the cell's charge, and a point charge's Sommerfeld factor at HSE06's harmonic mean mass. That analysis is by our own code. There is no spin–orbit coupling, dispersion term, vibrational entropy or narrowing of the gap by vibrations.", "lab_check": {"result": "This kind missed most of the marks that were set before it was compared with measurements. Only its levels passed. The figures are HSE06's, mostly for Si, Ge and GaN, and no gate oxide or silicon nitride was checked.", "levels": "Passed in HSE06 and DD-r²SCAN, and missed in the other two. 55 of 57 were found, and missed by 0.13 eV on average (10% of the gap), and by up to 0.67. DD-r²SCAN's missed by 0.13, HISS's by 0.18 and r²SCAN's by 0.28. Differences within a host missed by 0.14 eV, which is 90% of their mean size, though those over 0.2 eV had the right sign in 93% of pairs. The only three in oxides (Ga₂O₃ and ZnO) were all about 0.4 eV too shallow (34 to 71% of their depth). HSE06's gaps of GaN and AlN are 8% too narrow, and the other hybrids' 5 to 16% too wide. Oxides' gaps may be further off.", "relaxation_energies": "Missed. 20 were too large by 0.17 eV on average (53% of the measured mean), as an offset and not a factor, and the other hybrids' were larger still. In GaN about 0.07 eV of that comes from how the measured ones are defined. Changes within a host were good to 28%, and those over 0.1 eV had the right sign in 96% of pairs. Ten phonon energies were 37% too low, largely as they leave out the ions beyond the cell.", "light": "Missed. All 16 energies were too low, by 0.45 eV on average (17%; DD-r²SCAN's missed by 12% and HISS's by 11%) and by up to 1.3 in ZnO, though changes over 0.2 eV within a host all had the right sign. Ten widths in GaN were within 11% on average, but their order was unreliable.", "cross_sections": "Missed badly. 30 of 44 got a value. The 16 that release under three times their relaxation energy were off by a median factor of 10, and by up to 10⁵. The other 14 were off by a median factor of about 6,000, and by up to 10¹⁰ or more, nearly all too low, as were all 7 at attractive centres.", "barriers": "Missed. The cross-sections' own had a value for only 11, which missed by 0.02 eV on average, or as much as their size. Of the 16 classical barriers on the curves, 8 were under 0.1 eV, and the rest were 0.12 to 2.3 eV. So a high barrier or a small cross-section here doesn't show that the real capture is slow."}, "known_error": "A random sample, of 69 levels of 25 defects, was repeated in HSE06 in a cell about twice as large, at one k-point. In gaps over 2 eV the levels moved by 0.3% of the gap on average, the relaxation energies by 1.5% of their mean and the barriers by 5% of theirs. In narrower gaps those were 1.3%, 7% and 27%, the last mostly in a few cases. Cross-sections typically moved under twofold, but at worst by over 10⁵ (in Ge). By the later, fuller set of those repeats, about one in nine distances between the minima, and one in seven Huang–Rhys factors, moved by 10% or more. Searching 26 crossings in all coordinates changed their barriers by about 20% of their mean, and lowered 5 by over 0.1 eV. In a small cell, VASP's HSE06 repeated 172 sums of the two relaxation energies to 0.3% of their mean in the wider gaps, and to 0.5% in the narrower. In one more it ended in another electronic state, and was 55% higher. A barrier that rests on an extended curve is rough. Searching 61 defects again, with three times the random moves, found a lower state at 7 of their 183 stable charges (4%).", "definitions": "Q is the mass-weighted distance along the straight line from the higher charge's minimum (x = 0) to the lower's (x = 1). A charge's relaxation energy is its energy at the other's structure above its own minimum. Its phonon energy is from the cell's curvature along Q about that minimum, and its Huang–Rhys factor counts the phonons in its relaxation. A barrier on the curves is the least classical energy at which the two states meet, with the carrier at its band's edge. Tunnelling or a crossing off the line can make a real activation energy far lower, and a repulsive centre's field adds to it. Marcus's is (released − λ)²/4λ, for the mean relaxation energy λ, where the two are within twofold. A capture is inverted if it releases more than the final charge's relaxation energy. Light's energies are vertical ones, between the level and that band's edge. They're given where they lie in the gap and both charges keep the carrier on the defect, and don't show that it glows. A width is at half height, for a Gaussian. It takes one vibration along the line for all those in the cell, and so is narrower than they would give wherever soft and stiff ones both take part. A cross-section is for direct capture by many phonons alone, into one final structure, and is the coefficient over √(3kT/m), with the density-of-states mass. It leaves out capture through excited or hydrogen-like states, other vibrations, Auger capture and light, so a real one can be far larger. The carrier is taken to be in its band, though many oxides trap holes by themselves. A host's atom between the sites, with an empty site beside it, has sometimes just swung aside by about 1 Å, with its bonds whole. A small v is a vacancy.", "notes_with_values_in_HSE06_unless_they_name_another_method": ["In this host HSE06 traps a hole with no defect, about 0.11 eV from its band's edge. So a defect binds one only by as much as its level is deeper than that.", "Some of these results are doubtful; see the notes after them."], "band_gap_eV": {"HSE06": 5.72, "DD-r²SCAN": 6.58, "HISS": 6.58, "r²SCAN": 4.59}, "level_above_valence_band_eV": {"HSE06": 1.36, "DD-r²SCAN": 1.66, "HISS": 1.97, "r²SCAN": 0.36}, "distance_between_the_minima_u½Å": {"HSE06": 4.15, "DD-r²SCAN": 4.07, "HISS": 4.08, "r²SCAN": 4.41}, "longest_move_of_an_atom_Å": {"HSE06": 0.49, "DD-r²SCAN": 0.47, "HISS": 0.49, "r²SCAN": 0.49}, "part_of_each_relaxation_energy_from_ions_beyond_the_cell_eV": 0.28, "states": [{"charge": 0, "net_spin_μB": 0, "structure_in_HSE06": "One O lies between the sites, with 1 O at 1.46 Å, 1 In at 2.10 Å, 2 Hf at 2.12 to 2.77 Å and 1 La at 2.76 Å. One In lies 0.41 Å from a 7-fold site of Hf, with 6 O at 2.04 to 2.29 Å. One La lies 0.36 Å from a 7-fold site of Hf, with 8 O at 2.21 to 3.10 Å. A 3-fold site of O is empty, 1.07 Å from the O, 2.39 Å from the In and 1.73 Å from the La.", "relaxation_is_a_rough_one_from_an_extended_curve_in": "HSE06", "relaxation_energy_eV": {"HSE06": 2.32, "DD-r²SCAN": 2.27, "HISS": 2.81, "r²SCAN": 1.02}, "phonon_energy_meV": {"HSE06": 57, "DD-r²SCAN": 57, "HISS": 61, "r²SCAN": 49}, "Huang_Rhys_factor": {"HSE06": 39.0, "DD-r²SCAN": 38.0, "HISS": 45.0, "r²SCAN": 18.0}}, {"charge": -1, "net_spin_μB": 1, "structure_in_HSE06": "One In lies on a 7-fold site of Hf, with 7 O at 2.07 to 2.69 Å. One La lies on a 7-fold site of Hf, with 7 O at 2.23 to 2.48 Å. Those two atoms are 3.82 Å apart.", "relaxation_energy_eV": {"HSE06": 4.3, "DD-r²SCAN": 4.4, "HISS": 4.7, "r²SCAN": 3.93}, "phonon_energy_meV": {"HSE06": 35, "DD-r²SCAN": 36, "HISS": 37, "r²SCAN": 29}, "Huang_Rhys_factor": {"HSE06": 120.0, "DD-r²SCAN": 120.0, "HISS": 120.0, "r²SCAN": 130.0}}], "electron_capture": {"reaction": "In_Hf–La_Hf(0) + e⁻ → In_Hf–La_Hf(-1)", "centre": "neutral", "energy_released_eV": {"HSE06": 4.36, "DD-r²SCAN": 4.92, "HISS": 4.6, "r²SCAN": 4.22}, "barrier_rests_on_an_extended_curve_in": "DD-r²SCAN and r²SCAN", "barrier_on_the_curves_eV": {"HSE06": 0.0, "DD-r²SCAN": 0.02, "HISS": 0.0, "r²SCAN": 0.01}, "Marcus's_barrier_eV": {"HSE06": 0.08, "DD-r²SCAN": 0.19, "HISS": 0.05}, "emitted_light_eV": {"HSE06": 0.06, "DD-r²SCAN": 0.52, "r²SCAN": 0.29}, "no_cross_section": "No usable electron–phonon coupling was obtained."}, "hole_capture": {"reaction": "In_Hf–La_Hf(-1) + h⁺ → In_Hf–La_Hf(0)", "centre": "attractive", "energy_released_eV": {"HSE06": 1.36, "DD-r²SCAN": 1.66, "HISS": 1.97, "r²SCAN": 0.36}, "barrier_rests_on_an_extended_curve_in": "r²SCAN", "Marcus's_barrier_eV": {"HSE06": 0.29, "DD-r²SCAN": 0.21, "HISS": 0.21}, "absorbed_light_that_frees_the_carrier_eV": {"HSE06": 5.65, "DD-r²SCAN": 6.06, "r²SCAN": 4.29}, "doubts_on_the_cross_section": "The coupling along the line is very weak, as it is where symmetry forbids it, so other vibrations, or a band just past the edge, may carry the capture. An attractive centre often captures much faster through its hydrogen-like states.", "direct_multiphonon_cross_section_at_300_K_cm²": {"HSE06": 6.2e-19, "DD-r²SCAN": 2e-17, "HISS": 6.7e-18, "r²SCAN": 2.9e-22}, "its_range_among_the_hybrids_in_decades": 1.5, "in_HSE06": {"coupling_eV_per_u½Å": 0.0015, "coupling_taken_at": "In_Hf–La_Hf(0)", "Sommerfeld_factor_at_300_K": 15.0, "coefficient_at_300_K_cm³_per_s": 4.1e-12, "cross_section_cm²": {"150 K": 2.2e-20, "450 K": 3.1e-18}, "its_activation_energy_near_300_K_eV": 0.12}}, "agreement_between_methods": {"the_level_lies": {"in the gap's lower half": "HSE06, DD-r²SCAN, HISS and r²SCAN"}, "the_lower_barrier_on_the_curves_is": {"the electron's": "HSE06, DD-r²SCAN, HISS and r²SCAN"}, "the_electron's_capture_is": {"inverted": "HSE06, DD-r²SCAN and r²SCAN", "not inverted": "HISS"}, "the_hole's_capture_is": {"not inverted": "HSE06, DD-r²SCAN, HISS and r²SCAN"}, "range_of_λ_among_the_hybrids_as_percent_of_its_mean": 13}, "atoms_in_HSE06": {"orbital_that_takes_the_carrier": "By Löwdin's projections at x = 0.4 and one k-point, which can make like atoms differ, it has 43% on O2 (mostly p) and 42% on O1 (mostly p), and 1% on the half of the atoms that is furthest from the defect.", "bonds_and_near_distances_that_change_most_Å_from_0_to_-1": ["O1–O2 1.457 → 2.124", "O1–La1 2.759 → 2.353", "O6–La1 3.101 → 3.382", "O1–Hf2 2.773 → 2.995", "Hf3–O2 2.317 → 2.156", "O4–In1 2.062 → 2.133"], "columns": "atom | place at x = 0, in Å from the defect's middle | move to x = 1, in Å | moments at x = 0 and 1, in μB | Bader charges likewise", "nearest_atoms": ["O1 | -0.83 0.12 -0.56 | 0.42 0.18 0.18 | 0.00 0.44 | -0.74 -1.07", "In1 | -0.99 -1.56 0.70 | -0.01 0.13 -0.11 | 0.00 0.00 | 2.02 2.03", "La1 | 1.64 1.15 0.12 | 0.08 0.05 -0.03 | 0.00 0.04 | 2.21 2.19", "O2 | -2.09 0.01 -1.28 | -0.18 -0.06 -0.07 | 0.00 0.46 | -0.75 -1.09", "O3 | 0.94 -2.21 0.69 | -0.05 -0.05 0.03 | 0.00 0.00 | -1.35 -1.36", "O4 | -2.18 -2.90 1.72 | 0.04 0.04 -0.04 | 0.00 0.00 | -1.38 -1.39", "Hf1 | -0.57 1.04 -2.45 | -0.04 -0.08 0.12 | 0.00 0.00 | 2.72 2.73", "O5 | -1.72 -2.67 -0.98 | 0.02 -0.02 -0.02 | 0.00 0.00 | -1.39 -1.39", "O6 | -0.05 -0.38 2.22 | -0.08 -0.11 0.14 | 0.00 0.00 | -1.37 -1.36", "O7 | 0.67 3.02 0.78 | 0.03 0.04 -0.01 | 0.00 0.00 | -1.35 -1.35", "O8 | -2.60 -0.12 1.47 | -0.01 0.01 0.00 | 0.00 0.00 | -1.40 -1.40", "O9 | 2.73 -0.24 1.57 | -0.02 -0.01 0.01 | 0.00 0.00 | -1.39 -1.40", "O10 | 1.09 2.01 -2.02 | -0.01 0.01 -0.03 | 0.00 0.01 | -1.35 -1.35", "O11 | 3.06 -0.30 -1.20 | 0.03 -0.01 -0.02 | 0.00 0.00 | -1.40 -1.40", "Hf2 | -3.20 1.41 0.07 | 0.03 -0.04 -0.04 | 0.00 0.00 | 2.77 2.78", "Hf3 | -2.79 -1.74 -2.63 | -0.01 0.03 0.01 | 0.00 0.01 | 2.75 2.76"]}, "curves_in_HSE06": {"columns": "x | Q in u½Å | the cell's energy in eV above its own minimum, of In_Hf–La_Hf(0) | of In_Hf–La_Hf(-1). Brackets mark a point that the curve leaves out, as one charge's electrons are changing their state there or before it, and a dash one that wasn't obtained.", "points": ["-0.49 | -2.01 | 2.659 | –", "-0.38 | -1.59 | 1.448 | –", "-0.27 | -1.12 | 0.634 | –", "-0.17 | -0.73 | 0.236 | (4.730)", "0.00 | 0.00 | 0.000 | 4.013", "0.20 | 0.83 | 0.204 | 2.365", "0.40 | 1.66 | 0.659 | 1.183", "0.60 | 2.49 | 1.170 | 0.470", "0.80 | 3.32 | 1.586 | 0.107", "1.00 | 4.15 | (1.849) | 0.000", "1.22 | 5.08 | (2.021) | 0.113", "1.52 | 6.32 | (2.258) | 0.565", "1.85 | 7.68 | – | 1.372", "2.20 | 9.12 | – | 2.745"]}, "host_crystal": {"primitive_cell_Å": ["5.1136 0.0000 -0.0068", "0.0000 5.1816 0.0000", "-0.8647 0.0000 5.2237"], "supercell_matrix": [[-1, 2, -1], [1, 2, 1], [2, -1, -1]], "nearest_image_Å": 12.4, "means_over_directions_in_r²SCAN": {"optical_permittivity": 4.55, "static_permittivity": 17.6, "mean_longitudinal_optical_phonon_meV": 83}, "masses_of_one_band_and_valley_in_HSE06": {"electron": {"density_of_states": 1.6, "harmonic_mean": 1.3}, "hole": {"density_of_states": 3.1, "harmonic_mean": 2.7}}}, "notes_on_the_results": {"notes_with_values_in_HSE06_unless_they_name_another_method": ["At the other charge's structure In_Hf–La_Hf(0) has a lower electronic state than the one whose values are given: by 0.70 eV in DD-r²SCAN (net spin 2 μB), 0.66 eV in HISS (net spin 2 μB) and 0.41 eV in r²SCAN (net spin 2 μB).", "In_Hf–La_Hf(-1) is never the lowest charge (a negative U), by at least 0.02 eV: 0 and -2 are equal at 1.34 eV from the valence band's edge.", "In r²SCAN the relaxation energy of In_Hf–La_Hf(0) is from a calculated point that the curves leave out, where the carrier has partly spread. The extended curve passes above it, at 1.75 eV, since the spreading lowers that point and the extension can overshoot, so the hole's barrier is rough."]}, "run_times": ["HSE06 relaxation and search for lower electronic states in our DFT code, 3 runs (144 atoms): 29 to 38 s each on one H100.", "HSE06 in our DFT code: both charges' relaxations, the points of both curves, and the searches for lower electronic states (144 atoms): 311 s on one H100.", "HSE06 relaxation of the perfect supercell, and band edges in the primitive cell, in our DFT code (144 atoms): 19 s on one H200.", "HSE06 electron–phonon couplings with the band edges in our DFT code (144 atoms): 69 s on one H100.", "DD-r²SCAN in our DFT code: both charges' relaxations, the points of both curves, and the searches for lower electronic states (144 atoms): 326 s on one H100.", "DD-r²SCAN relaxation of the perfect supercell, and band edges in the primitive cell, in our DFT code (144 atoms): 17 s on one H200.", "HISS in our DFT code: both charges' relaxations, the points of both curves, and the searches for lower electronic states (144 atoms): 351 s on one H100.", "HISS relaxation of the perfect supercell, and band edges in the primitive cell, in our DFT code (144 atoms): 49 s on one H200.", "r²SCAN in our DFT code: both charges' relaxations, the points of both curves, and the searches for lower electronic states (144 atoms): 1,390 s on 32 vCPUs (AMD EPYC 9755).", "r²SCAN relaxation of the perfect supercell, and band edges in the primitive cell, in our DFT code (144 atoms): 20 s on 32 vCPUs (AMD EPYC)."]}